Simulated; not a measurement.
{"formula": "K3HSe2O8", "space_group": "C2/c", "property": "effective masses", "method": {"name": "r²SCAN without spin–orbit coupling or phonons, as the bare bands' conductivity masses, averaged over each edge's carriers at 300 K", "program": "The DFT code and BoltzTraP2 26.3.1", "known_error": "We have no test on bands as narrow as its holes', whose masses depend strongly on the functional, and whose real carriers often hop as small polarons, while in our tests the electrons' masses of 12 semiconductors were 8% off HSE06's."}, "notes": ["A carrier's mass is the harmonic mean over directions.", "The distance to the next band is the least at one k-point, among the states within 0.1 eV of the edge.", "Values are capped at 50 mₑ. A heavier mass is only rough, and the interpolation's noise can make it far too light.", "The remaining notes are on the crystal's structure and ground state.", "The gap in r²SCAN is typically 20 to 30% too narrow, by our tests."], "structure": {"cell": {"a": 14.928, "b": 5.904, "c": 10.088, "beta": 103.78}, "sites": [["K", "4e", 0, 0.2391, 0.25], ["K", "8f", 0.1947, 0.2662, 0.6518], ["H", "4a", 0, 0, 0], ["Se", "8f", 0.1166, 0.2293, 0.9612], ["O", "8f", 0.0015, 0.1739, 0.9364], ["O", "8f", 0.1287, 0.4624, 0.8808], ["O", "8f", 0.155, 0.2506, 0.1267], ["O", "8f", 0.1592, 0.0082, 0.9001]], "relaxed_in": "r²SCAN", "starting_structure": "a measured one from the Crystallography Open Database"}, "values": {"electron_mass_mₑ": 0.62, "electron_masses_by_direction_mₑ": {"along b": 0.58, "at 8° from c": 0.6, "at 8° from the normal to the bc plane": 0.68}, "electron_density_of_states_mass_mₑ": 0.6, "effective_density_of_conduction_states_at_300_K_per_cm3": 1.2e+19, "conduction_bottom_at": "Γ", "distance_to_the_next_conduction_band_eV": 0.91, "hole_mass_mₑ": 5.4, "hole_masses_by_direction_mₑ": {"along c": 3.4, "along b": 3.9, "normal to the bc plane": "over 50"}, "hole_density_of_states_mass_mₑ": 6.9, "effective_density_of_valence_states_at_300_K_per_cm3": 4.6e+20, "valence_top_at": "Γ", "distance_to_the_next_valence_band_eV": 0.01}, "ground_state": {"method": "r²SCAN", "program": "dft", "energy_above_hull_meV_per_atom": 0, "magnetic_order": "none"}, "notes_on_the_results": {"notes": ["Holes, whose edge lies at Γ: 3.41 mₑ along c, 3.94 along b and 130 normal to the bc plane, with a harmonic mean of 5.40. Their density-of-states mass, with all bands and valleys, is 6.91 mₑ. At the edge's own wavevector, the next band lies 0.10 eV lower. Among the states within 0.1 eV of the edge, that vertical distance falls to about 0.01 eV."]}, "run_times": {"this_property": ["r²SCAN single point with band energies, 5 runs (28 atoms, 24 k-points): from 11 s (bands at 43 k-points) to 35 s (bands at 320 k-points) on 16 vCPUs (AMD EPYC), summing to 2.0 min.", "r²SCAN single point with band energies (28 atoms, 24 k-points, bands at 1 k-point): 14 s on 4 vCPUs (AMD EPYC).", "BoltzTraP2, band interpolation and Boltzmann transport (28 atoms, 11 bands, 229 irreducible k-points): 6 s on 4 vCPUs (AMD EPYC).", "Together these used 34 vCPU-minutes."]}}